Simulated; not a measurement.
{"formula": "In2S3", "space_group": "Cmc2_1", "property": "spin–orbit splittings at the band edges", "method": {"name": "r²SCAN with spin–orbit coupling", "program": "dft", "known_error": "In our tests on 11 semiconductors with no atom heavier than tellurium, r²SCAN's split-off energies were typically 5% under the measured ones (in Carrier and Wei, arXiv:cond-mat/0403409), while its gaps are usually too narrow, and its spin splittings have had only one test against measurement (Sakano et al., arXiv:1205.3005)."}, "notes": ["The bands, and so the gap, were made self-consistent with spin–orbit coupling, with no atom moved.", "Coordinates of k are in the reciprocal axes of the conventional cell.", "The remaining notes are on the crystal's structure and ground state.", "The gap in r²SCAN+rVV10 is typically 20 to 30% too narrow, by our tests."], "values": {"r²SCAN_gap_without_the_coupling_eV": 1.75, "r²SCAN_gap_with_the_coupling_eV": 1.75, "valence_top_at": "near k = (0.19, 0.58, 0.01)", "conduction_bottom_at": "Γ", "valence_spin_splitting_meV": 10, "conduction_spin_splitting_meV": 0, "conduction_spin_splitting_coefficient_α_eV_Å": "under 0.05"}, "measured": ["Measured on In2S3 (β, I41/amd): band gap 2.0 eV (direct).", "Measured on In2S3 (I41/amd): band gap 2.12 eV (powder, optical characterisation)."], "structure": {"cell": {"a": 3.947, "b": 18.92, "c": 6.377}, "sites": [["In", "4a", 0, 0.1125, 0], ["In", "4a", 0, 0.3326, 0.0503], ["S", "4a", 0, 0.1019, 0.3769], ["S", "4a", 0, 0.2262, 0.7887], ["S", "4a", 0, 0.4382, 0.3229]], "relaxed_in": "r²SCAN+rVV10", "starting_structure": "a calculated one from the Alexandria database"}, "ground_state": {"method": "r²SCAN+rVV10", "program": "dft", "energy_above_hull_meV_per_atom": 20, "magnetic_order": "none"}, "notes_on_the_results": {"notes": ["Without the coupling, neither edge is a threefold level that lies clear of the other bands, so no split-off energy is given.", "Spins at the valence edge: the band's two branches lie 9.6 meV apart. The edge is a valley away from the k-points at which time reversal makes them meet, so it has no linear coefficient.", "Spins at the conduction edge: the band's two branches lie within 1 meV of each other. Near Γ they have no splitting that is linear in k, or one with a coefficient under 0.05 eV Å.", "The remaining notes are on the crystal's structure and ground state.", "The crystal lies 20 meV per atom above another structure of this formula, a measured one (COD 4000813) in space group I4_1/amd."]}, "run_times": {"this_property": ["r²SCAN single point, 2 runs (10 atoms): 7 s (36 k-points) and 15 s (200 k-points) on 4 vCPUs (AMD EPYC).", "r²SCAN single point with band energies, 2 runs (10 atoms, 36 k-points): 11 s (bands at 25 k-points) and 14 s (bands at 63 k-points) on 4 vCPUs (AMD EPYC).", "r²SCAN+SOC single point with band energies (10 atoms, 36 k-points, with a search for the band edges over many further k-points): 29 s on 16 vCPUs (AMD EPYC).", "Together these used 11 vCPU-minutes."]}}